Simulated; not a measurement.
{"formula": "YAcAu2Si2", "space_group": "P-3m1", "property": "relaxed structure and formation energy", "method": {"name": "r²SCAN", "program": "our DFT code", "known_error": "On alloys and other crystals with few anions or none in our tests, it missed measured formation enthalpies by 0.05 eV per atom and volumes by 1.5% on average."}, "notes": ["A learned potential took the relaxation's first steps, and DFT finished it. No distortion of lower symmetry was looked for, except any that an order of spins or orbitals brings, so the crystal may be unstable against one.", "The values with spin–orbit coupling rest on a further run, with no atom moved. All the others leave it out. In our tests on six compounds, our DFT code and VASP differed by 0.01 eV per atom on average in the coupling's effect on the formation energy.", "The hull is built from a list of measured and predicted phases of these elements, in the same method. Most of those were relaxed by a learned potential and then loosely by DFT, which in a few left the potential's cell as it was.", "In our tests the cohesive energies of 22 transition metals missed by 0.4 eV per atom on average, and a compound carries its elements' errors in proportion.", "The states at the Fermi level are averaged over about 0.1 eV.", "The formation energy is relative to hcp Y (ferromagnetic in r²SCAN, unlike the real metal; the moments lower that metal by about 40 meV per Y atom), fcc Ac, fcc Au and diamond Si.", "Our list of phases has no other structure of this formula, so none was compared.", "Actinium has no stable isotope, so this crystal is radioactive."], "values": {"formation_energy_eV_per_atom": -0.91, "energy_above_hull_meV_per_atom": 0, "cohesive_energy_eV_per_atom": 4.88, "band_gap_eV": 0.0, "states_at_fermi_level_per_eV_per_atom": 0.3, "unenhanced_sommerfeld_coefficient_mJ_per_K2_per_mol_of_atoms": 0.7, "density_g_per_cm3": 9.3, "volume_Å3_per_atom": 22.8, "magnetic_order": "none", "formation_energy_with_spin_orbit_eV_per_atom": -0.937, "band_gap_with_spin_orbit_eV": 0.0, "states_at_fermi_level_with_spin_orbit_per_eV_per_atom": 0.32, "dimensions_of_bonding": 3, "is_polar": false, "nearest_neighbours_Å": {"Au–Si": 2.52, "Y–Au": 3.11, "Ac–Si": 3.36}, "neighbours": {"Y": "6 Au at 3.11 Å and 6 Si at 3.17 Å", "Ac": "6 Si at 3.36 Å and 6 Au at 3.43 Å", "Au": "3 Si at 2.52 Å, 3 Y at 3.11 Å and 3 Ac at 3.43 Å", "Si": "3 Au at 2.52 Å, 3 Y at 3.17 Å and 3 Ac at 3.36 Å"}, "lowest_mixture_of_other_formulas": [{"formula": "AcAuSi", "space_group": "P6_3/mmc", "share_of_atoms": 0.5, "formation_energy_eV_per_atom": -0.899, "structure_is_by_analogy": true}, {"formula": "YAuSi", "space_group": "P6_3mc", "share_of_atoms": 0.5, "formation_energy_eV_per_atom": -0.918, "structure_is_from": "the Materials Project"}], "energy_above_that_mixture_meV_per_atom": -2}, "structure": {"cell": {"a": 4.354, "c": 8.334}, "sites": [["Y", "1a", 0, 0, 0], ["Ac", "1b", 0, 0, 0.5], ["Au", "2d", "1/3", "2/3", 0.2207], ["Si", "2d", "1/3", "2/3", 0.7672]], "relaxed_in": "r²SCAN", "before_relaxation": {"source": "a calculated one from the Alexandria database", "space_group": "P-3m1", "cell": {"a": 4.378, "c": 8.301}, "sites": [["Y", "1a", 0, 0, 0], ["Ac", "1b", 0, 0, 0.5], ["Au", "2d", "1/3", "2/3", 0.22], ["Si", "2d", "1/3", "2/3", 0.7663]]}}, "notes_on_the_results": {"notes": ["No lower state came from starting with parallel spins.", "Its electrons could fill whole bands, but these overlap the next by at least 1.47 eV."]}, "run_times": {"relaxation_and_ground_state": ["The learned potential PET-MAD, first guess at the structure, which DFT may not use (6 atoms): 15 s on 4 vCPUs (Intel Xeon).", "Our DFT code, r²SCAN single point, 5 runs (6 atoms): from 17 s (288 k-points, light settings) to 49 s (288 k-points, spin-polarised, light settings) on 4 vCPUs (Intel Xeon), summing to 2.9 min.", "Our DFT code, r²SCAN relaxation (6 atoms, 375 k-points, 6 steps): 74 s on 4 vCPUs (Intel Xeon).", "Our DFT code, r²SCAN single point with band energies (6 atoms, 405 k-points, bands at 208 k-points): 50 s on 4 vCPUs (Intel Xeon).", "Our DFT code, r²SCAN single point with density of states (6 atoms, 196 k-points, 1,568-point k-mesh for the density of states): 28 s on 4 vCPUs (Intel Xeon).", "Our DFT code, r²SCAN+SOC single point with density of states (6 atoms, 196 k-points, 1,568-point k-mesh for the density of states): 24 s on 16 vCPUs (AMD EPYC).", "Together these used 29 vCPU-minutes."]}}